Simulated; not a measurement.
{"title": "Electromigration barriers: the Al vacancy on Al2Ca(100)", "crystal": {"formula": "Al2Ca", "structure": "C15", "space group": "Fd-3m (227)", "r²SCAN conventional cell's edges in Å, and its angles": [7.983, 7.983, 7.983, 90.0, 90.0, 90.0]}, "face": "An ideal cut, bare and relaxed, with no search for a reconstruction or segregation. It has Ca outermost. Of this plane's 2 ideal cuts it's the lowest in r²SCAN, at the exact composition. Those cuts are all between whole layers. A face with only part of its top layer wasn't among them, and can be lower.", "method": "Plane-wave PAW DFT, in a periodic slab of 128 atoms, 10.0 Å thick, with its lowest layers held, about 15 Å of vacuum and a dipole correction, at the perfect crystal's lattice at 0 K, with no spin–orbit coupling or zero-point energy. The learned potential PET-MAD proposed the starting structures, and gives none of the values. Structures and vibrations are r²SCAN's, without spin, with 0.25 eV of Gaussian smearing and k-points about 0.20 Å⁻¹ apart. Energies are single points on an interpolated mesh that is twice as fine, extrapolated from 0.15 eV of smearing to none, each with a search for lower electronic and magnetic states at 0.28 Å⁻¹. PBEsol and RPBE take those structures, scaled to their own volumes of the crystal. The smooth cutoff's middle is 360 eV in r²SCAN and 360 eV in the others. In our usual cell, of 64 sites, the defect came too near its own image, so the whole search was repeated in this wider one. The runs below include every cell's, and our tests of size began from the usual cells. The chemical potentials come from a bulk cell of 96 sites. The vibrations of form 2, the saddle of hop 1 and the saddle of hop 3 were run separately, in 21 minutes on an H100, and aren't among its listed runs.", "lab_check": "This method missed its lab check. The main method differed from 11 measured barriers of a metal's own adatom, on faces of Al, Cu, Ir, Rh and W, by 22% on average (9 too high), and gave no value for 1 more. Our limit for passing is 20%. Vacancies, formation energies and compounds' faces are unchecked.", "our_tests": "In r²SCAN, on pure metals, larger slabs moved 47 defects' easiest barriers on average by 5% of their mean size (0.29 eV at most, and 8 by over 10%), their formation energies by 10% (0.22 eV, and 22), and 39 activation energies by 4% (0.28 eV, and 7). Denser k-points moved barriers and activation energies by under 1% on average, and δD's prefactor by up to twofold. Compounds' faces weren't tested so. A search can miss a lower form or route. ", "about": "As this defect travels it carries 1 Al atom the other way. A migration barrier is the highest saddle of the lowest route found on which the defect advances without end, over the lowest form that has the same atoms, which needn't lie on that route. How much it carries depends on its number too, so the activation energy adds its formation energy, with atoms taken from or given to the bulk. That is an effective energy at 300 °C, with the chemical potentials that the bulk's single defects set at the exact composition. δD is its number per area in equilibrium, with its vibrations' entropy, times its diffusion coefficient and an atom's volume, on a terrace with no steps or thermal expansion. Neither δD nor the activation energy is given where it forms for under 0.15 eV in this slab, since a face with so cheap a defect wouldn't stay as it was cut. Rates are from classical harmonic transition-state theory, with the forms in equilibrium with each other, and are poor for barriers under about 0.15 eV. All methods use r²SCAN's vibrations of all the free atoms, in which any mode under 0.9 THz counts as that, but for a saddle's unstable one. Diffusion is that of a walk on the listed hops. A hop with no prefactor of its own takes that of r²SCAN's limiting one, and a form with no vibrations of its own takes the entropy of r²SCAN's lowest. The walk's count of parallel paths can be threefold off. The temperatures stand for a working chip, an accelerated test and the hottest step in making its wiring, at zero pressure. The current's force isn't calculated here. Lengths are in Å, volumes in Å³, charges in e and moments in μB. Bader charges are rough, and are left out where the program found their basins unstable. In r²SCAN the Al vacancy on (100) rests at 0 K as Ca vacancy and Ca on Al's site, which is 0.19 eV lower, and its barrier counts from there.", "search": {"about": "The potential tried hops of near atoms of either element into an empty site, and of two in a chain where one alone fell back. The defect had to stay within about 5 Å across, with at most three further misplaced atoms or empty sites, and no deeper than 1.6 Å. That width left out its displaced neighbours. A second search, from another seed, went on from the first. It sought no saddle over 7 eV. r²SCAN screened the likely hops by single points, and refined the lowest routes by climbing-image elastic bands.", "on the potential": {"forms": 3, "elastic bands": 15}, "in r²SCAN": {"single points": 7, "relaxations": 5, "elastic bands": 6}}, "supercell": [[11.2896, -11.2896, 0.0], [11.2896, 11.2896, 0.0], [0.0, 0.0, 25.0]], "top layers of the clean face, in r²SCAN": {"Al": {"mean Bader charge": -0.93}, "Ca": {"mean Bader charge": 1.28}}, "forms, with energies over each method's lowest": [{"form": 1, "energy, eV": {"r²SCAN": 0.0, "PBEsol": 0.0, "RPBE": 0.0}, "in r²SCAN": {"parts": [{"part": "Ca vacancy", "site's depth under the top": 0.0, "neighbours": {"Ca": "1 at 2.92, 1 at 3.22, 1 at 3.46", "Al": "1 at 3.25, 1 at 3.28, 2 at 3.44, 1 at 3.54"}, "neighbours in the perfect cell": {"Al": "2 at 3.27, 4 at 3.32", "Ca": "2 at 3.49"}, "neighbours' mean Bader charges": {"Ca": 1.24, "Al": -0.81}}, {"part": "Ca on Al's site", "site's depth under the top": 1.0, "neighbours": {"Al": "1 at 3.03, 1 at 3.12, 1 at 3.22, 1 at 3.45", "Ca": "1 at 3.57, 1 at 3.69, 1 at 3.88"}, "Bader charge": 1.17, "moment": 0.15}], "the parts' distances from each other, from an antisite's lattice site": [3.32], "other atoms far off any site, with that distance": [["Ca", 0.84]], "structure": {"elements, in order": "Al32Ca24Al47Ca24", "positions": [[11.2896, -7.056, 7.4979], [11.2896, -9.8784, 7.4979], [1.4112, 0.0, 9.4936], [4.2336, 0.0, 9.4936], [5.6448, -1.4112, 7.4979], [5.6448, -4.2336, 7.4979], [7.056, -5.6448, 9.4936], [9.8784, -5.6448, 9.4936], [5.6448, 4.2336, 7.4979], [5.6448, 1.4112, 7.4979], [7.056, 0.0, 9.4936], [9.8784, 0.0, 9.4936], [16.9344, -1.4112, 7.4979], [16.9344, -4.2336, 7.4979], [7.056, 5.6448, 9.4936], [9.8784, 5.6448, 9.4936], [11.2896, -1.4112, 7.4979], [11.2896, -4.2336, 7.4979], [12.7008, -5.6448, 9.4936], [15.5232, -5.6448, 9.4936], [11.2896, 4.2336, 7.4979], [11.2896, 1.4112, 7.4979], [12.7008, 0.0, 9.4936], [15.5232, 0.0, 9.4936], [11.2896, 9.8784, 7.4979], [11.2896, 7.056, 7.4979], [12.7008, 5.6448, 9.4936], [15.5232, 5.6448, 9.4936], [16.9344, 4.2336, 7.4979], [16.9344, 1.4112, 7.4979], [18.3456, 0.0, 9.4936], [21.168, 0.0, 9.4936], [2.8224, 0.0, 6.5], [2.8224, 2.8224, 8.4957], [11.2896, -8.4672, 10.4915], [8.4672, -5.6448, 6.5], [8.4672, -2.8224, 8.4957], [5.6448, -2.8224, 10.4915], [8.4672, 0.0, 6.5], [8.4672, 2.8224, 8.4957], [5.6448, 2.8224, 10.4915], [8.4672, 5.6448, 6.5], [8.4672, 8.4672, 8.4957], [16.9344, -2.8224, 10.4915], [14.112, -5.6448, 6.5], [14.112, -2.8224, 8.4957], [11.2896, -2.8224, 10.4915], [14.112, 0.0, 6.5], [14.112, 2.8224, 8.4957], [11.2896, 2.8224, 10.4915], [14.112, 5.6448, 6.5], [2.8224, -2.8224, 8.4957], [11.2896, 8.4672, 10.4915], [19.7568, 0.0, 6.5], [8.4672, -8.4672, 8.4957], [16.9344, 2.8224, 10.4915], [2.789, 1.434, 11.5774], [14.1167, -7.058, 11.5149], [4.2679, 2.8401, 13.5482], [12.6588, -8.4552, 13.5828], [11.0851, -10.051, 15.5599], [8.4756, -4.2343, 11.5074], [8.4508, -1.4227, 11.4813], [9.8712, -2.8201, 13.5355], [7.0523, -2.8026, 13.5731], [5.6326, -1.3313, 15.5312], [5.6213, -4.2499, 15.4992], [8.4799, 1.4138, 11.4835], [8.4845, 4.2252, 11.4828], [9.9121, 2.8132, 13.5307], [7.1455, 2.8197, 13.4738], [5.7712, 4.2134, 15.4089], [5.7839, 1.4455, 15.4144], [8.4728, 7.0628, 11.4831], [19.7555, -1.4191, 11.4783], [9.8715, 8.4557, 13.5244], [18.3501, -2.8498, 13.545], [16.9268, -1.401, 15.5007], [16.9518, -4.3054, 15.5067], [14.1115, -4.2381, 11.503], [14.1157, -1.4254, 11.477], [15.5279, -2.8397, 13.5359], [12.7168, -2.8111, 13.5127], [11.2995, -1.3771, 15.4356], [11.3298, -4.1187, 15.5476], [14.1041, 1.4218, 11.4808], [14.1069, 4.2298, 11.4867], [15.482, 2.8217, 13.5131], [12.7031, 2.816, 13.5365], [11.3054, 4.2623, 15.524], [11.3045, 1.3621, 15.5055], [14.1107, 7.0822, 11.4963], [2.8265, -1.3843, 11.5287], [4.214, -2.7837, 13.567], [12.7154, 8.4894, 13.5433], [11.2815, 9.8612, 15.4737], [11.2915, 7.0492, 15.4856], [19.7593, 1.4315, 11.5161], [8.4607, -7.0631, 11.5237], [9.8246, -8.4822, 13.6114], [18.2974, 2.8218, 13.5327], [16.8671, 4.2515, 15.4617], [16.8346, 1.3555, 15.4418], [-0.0071, -0.0061, 12.4984], [2.8, 0.1791, 14.6487], [0.2311, 4.1499, 16.2948], [5.6342, -5.6328, 12.4795], [8.4227, -5.661, 14.4879], [8.4549, -2.8448, 16.5077], [5.6309, 0.0109, 12.5003], [8.4977, -0.0056, 14.4179], [8.5256, 2.8225, 16.4824], [5.6684, 5.6368, 12.4708], [8.5078, 5.6397, 14.418], [8.4498, 8.4615, 16.4868], [11.2891, -5.653, 12.5398], [14.2026, -5.6736, 14.4539], [14.1467, -2.8342, 16.4927], [11.2951, 0.003, 12.4513], [14.105, -0.0133, 14.4095], [14.0955, 2.8149, 16.491], [11.3011, 5.641, 12.4712], [14.1013, 5.651, 14.4262], [2.8271, -2.8427, 16.4973], [16.9176, -0.0136, 12.4582], [19.6899, -0.0331, 14.3984], [8.1617, -8.6359, 16.5774]]}}}, {"form": 2, "energy, eV": {"r²SCAN": 0.07, "PBEsol": 0.13, "RPBE": 0.06}, "in r²SCAN": {"parts": [{"part": "Al vacancy", "site's depth under the top": 1.0}, {"part": "Al on Ca's site", "site's depth under the top": 0.0}, {"part": "Ca on Al's site", "site's depth under the top": 1.0, "moment": 0.15}], "the parts' distances from each other, from an antisite's lattice site": [3.32, 2.87, 3.32], "other atoms far off any site, with that distance": [["Ca", 0.89], ["Al", 0.79], ["Ca", 0.64]], "its vibrations' entropy over form 1's, in k": -0.1, "its share of these defects at 300 °C": 0.18}}, {"form": 3, "energy, eV": {"r²SCAN": 0.19, "PBEsol": 0.12, "RPBE": 0.19}, "in r²SCAN": {"parts": [{"part": "Al vacancy", "site's depth under the top": 1.0}]}}, {"form": 4, "energy, eV": {"r²SCAN": 1.61, "PBEsol": 1.58, "RPBE": 1.44}, "in r²SCAN": {"parts": [{"part": "Al vacancy", "site's depth under the top": 1.0}, {"part": "Al vacancy", "site's depth under the top": 1.0}, {"part": "Al on Ca's site", "site's depth under the top": 0.0}, {"part": "Ca adatom", "height over the top": 1.26, "straight beneath": "no atom", "neighbours": {"Al": "1 at 2.98, 1 at 3.16, 1 at 3.27", "Ca": "1 at 3.59, 1 at 3.87"}, "moment": -0.21}], "the parts' distances from each other, from an antisite's lattice site": [5.64, 3.32, 5.95, 3.32, 4.65, 2.89], "other atoms far off any site, with that distance": [["Al", 0.63]]}}], "hops, with energies likewise": [{"hop": 1, "from form": 3, "to form": 3, "moves": ["Al goes 2.92 Å, from Al's site to Al's site"], "saddle, eV": {"r²SCAN": 0.7, "PBEsol": 0.66, "RPBE": 0.64}, "r²SCAN Vineyard prefactor from form 1, THz": 7.8}, {"hop": 2, "from form": 3, "to form": 3, "moves": ["Al goes 3.05 Å, from Al's site to Al's site"], "saddle, eV": {"r²SCAN": 0.88, "PBEsol": 0.74, "RPBE": 0.82}, "r²SCAN Vineyard prefactor from form 1, THz": 190.0}, {"hop": 3, "from form": 4, "to form": 4, "moves": ["Ca goes 2.44 Å"], "saddle, eV": {"r²SCAN": 1.67, "PBEsol": 1.62, "RPBE": 1.52}, "r²SCAN Vineyard prefactor from form 1, THz": 31.0}, {"hop": 4, "from form": 3, "to form": 4, "moves": ["Al goes 3.17 Å, from Al's site to Ca's site", "Ca goes 2.86 Å, from Ca's site to off the sites"], "saddle, eV": {"r²SCAN": 1.69, "PBEsol": 1.68, "RPBE": 1.5}, "r²SCAN Vineyard prefactor from form 1, THz": 24.0}], "directions": {"along [0-11]": {"the hops in one period of r²SCAN's route, each in some orientation and sense": [2, 1], "limiting hop": {"r²SCAN": 2, "PBEsol": 2, "RPBE": 2}, "migration barrier, eV": {"r²SCAN": 0.88, "PBEsol": 0.74, "RPBE": 0.82, "spread": "0.14 eV, or 17% of their mean size"}, "form 1 isn't on this route, whose barrier from its own lowest form is, in eV": {"r²SCAN": 0.69, "PBEsol": 0.62, "RPBE": 0.63}, "activation energy, with its formation, eV": {"r²SCAN": 1.25, "PBEsol": 1.15, "RPBE": 1.14, "spread": "0.11 eV, or 9% of their mean size"}, "rates": {"r²SCAN unstable mode, i THz": 2.8, "r²SCAN Vineyard prefactor from form 1, in the fixed cell, THz": 190.0, "log10 of the passages over one such saddle each way, per second, over the number of defects in the lowest form": {"100 °C": {"r²SCAN": 2.4, "PBEsol": 4.2, "RPBE": 3.2, "spread": 1.8}, "300 °C": {"r²SCAN": 6.5, "PBEsol": 7.7, "RPBE": 7.0, "spread": 1.2}, "400 °C": {"r²SCAN": 7.7, "PBEsol": 8.7, "RPBE": 8.1, "spread": 1.0}}}, "log10 of the defect's own diffusion coefficient at 300 °C, in cm²/s": {"r²SCAN": -8.9, "PBEsol": -8.2, "RPBE": -8.3}, "log10 of δD, in cm³/s": {"100 °C": {"r²SCAN": -25.3, "PBEsol": -24.5, "RPBE": -23.8, "spread": 1.5}, "300 °C": {"r²SCAN": -19.6, "PBEsol": -19.4, "RPBE": -18.6, "spread": 1.0}, "400 °C": {"r²SCAN": -18.0, "PBEsol": -18.0, "RPBE": -17.2, "spread": 0.8}}, "limiting saddle, in r²SCAN": {"moving atoms": [{"element": "Al", "off the straight line": 0.17, "neighbours": {"Ca": "2 at 3.23, 1 at 3.25, 4 at 3.78", "Al": "4 at 3.84"}, "Bader charge": -1.46}], "structure": {"elements, in order": "Al32Ca24Al47Ca24", "positions": [[11.2896, -7.056, 7.4979], [11.2896, -9.8784, 7.4979], [1.4112, 0.0, 9.4936], [4.2336, 0.0, 9.4936], [5.6448, -1.4112, 7.4979], [5.6448, -4.2336, 7.4979], [7.056, -5.6448, 9.4936], [9.8784, -5.6448, 9.4936], [5.6448, 4.2336, 7.4979], [5.6448, 1.4112, 7.4979], [7.056, 0.0, 9.4936], [9.8784, 0.0, 9.4936], [16.9344, -1.4112, 7.4979], [16.9344, -4.2336, 7.4979], [7.056, 5.6448, 9.4936], [9.8784, 5.6448, 9.4936], [11.2896, -1.4112, 7.4979], [11.2896, -4.2336, 7.4979], [12.7008, -5.6448, 9.4936], [15.5232, -5.6448, 9.4936], [11.2896, 4.2336, 7.4979], [11.2896, 1.4112, 7.4979], [12.7008, 0.0, 9.4936], [15.5232, 0.0, 9.4936], [11.2896, 9.8784, 7.4979], [11.2896, 7.056, 7.4979], [12.7008, 5.6448, 9.4936], [15.5232, 5.6448, 9.4936], [16.9344, 4.2336, 7.4979], [16.9344, 1.4112, 7.4979], [18.3456, 0.0, 9.4936], [21.168, 0.0, 9.4936], [2.8224, 0.0, 6.5], [2.8224, 2.8224, 8.4957], [11.2896, -8.4672, 10.4915], [8.4672, -5.6448, 6.5], [8.4672, -2.8224, 8.4957], [5.6448, -2.8224, 10.4915], [8.4672, 0.0, 6.5], [8.4672, 2.8224, 8.4957], [5.6448, 2.8224, 10.4915], [8.4672, 5.6448, 6.5], [8.4672, 8.4672, 8.4957], [16.9344, -2.8224, 10.4915], [14.112, -5.6448, 6.5], [14.112, -2.8224, 8.4957], [11.2896, -2.8224, 10.4915], [14.112, 0.0, 6.5], [14.112, 2.8224, 8.4957], [11.2896, 2.8224, 10.4915], [14.112, 5.6448, 6.5], [2.8224, -2.8224, 8.4957], [11.2896, 8.4672, 10.4915], [19.7568, 0.0, 6.5], [8.4672, -8.4672, 8.4957], [16.9344, 2.8224, 10.4915], [2.8178, 1.4199, 11.5076], [14.1144, -7.0691, 11.4753], [4.2252, 2.8265, 13.5538], [12.686, -8.4557, 13.5244], [11.2897, -9.8987, 15.5068], [8.4648, -4.2205, 11.4753], [8.4718, -1.4199, 11.5076], [9.8933, -2.8341, 13.5245], [7.0644, -2.8265, 13.5538], [5.6591, -1.4062, 15.5259], [5.6408, -4.2627, 15.4947], [8.4625, 1.4129, 11.5013], [8.4707, 4.2228, 11.4984], [9.869, 2.8156, 13.5492], [7.0687, 2.81, 13.5512], [5.6487, 4.2627, 15.4947], [5.6304, 1.406, 15.526], [8.4706, 7.0669, 11.4984], [19.7521, -1.4129, 11.5014], [9.8689, 8.4741, 13.5491], [18.3583, -2.81, 13.5512], [16.92, -1.406, 15.526], [16.9382, -4.2627, 15.4947], [14.1144, -4.2204, 11.4753], [14.1074, -1.4199, 11.5076], [15.5148, -2.8265, 13.5538], [12.686, -2.8338, 13.5243], [11.2897, -1.3908, 15.5068], [11.2893, -5.6448, 15.7295], [14.1167, 1.4129, 11.5013], [14.1085, 4.2227, 11.4984], [15.5105, 2.8101, 13.5512], [12.7102, 2.8156, 13.5491], [11.2896, 4.2441, 15.508], [11.2896, 1.3747, 15.4718], [14.1085, 7.0668, 11.4983], [2.8271, -1.4129, 11.5013], [4.2208, -2.8101, 13.5512], [12.7102, 8.474, 13.5492], [11.2895, 9.915, 15.4718], [11.2895, 7.0455, 15.508], [19.7614, 1.4199, 11.5076], [8.4648, -7.0691, 11.4753], [9.8933, -8.4555, 13.5246], [18.354, 2.8265, 13.5538], [16.9304, 4.2628, 15.4947], [16.9487, 1.4062, 15.526], [0.0, -0.0061, 12.4684], [2.8073, 0.0485, 14.4842], [2.6624, 3.0682, 16.4851], [5.618, -5.6448, 12.4678], [8.3813, -5.6448, 14.3203], [8.6275, -3.0686, 16.4851], [5.6448, 0.0, 12.5073], [8.4823, -0.0487, 14.4843], [8.4705, 2.8313, 16.494], [5.6716, 5.6448, 12.4678], [8.4744, 5.6448, 14.436], [8.4705, 8.4584, 16.4941], [11.2896, -5.6448, 12.4764], [14.1977, -5.6448, 14.3203], [13.9519, -3.0683, 16.4851], [11.2896, 0.0061, 12.4684], [14.097, -0.0485, 14.4842], [14.1086, 2.8314, 16.4941], [11.2895, 5.6448, 12.4804], [14.1046, 5.6448, 14.4359], [2.8189, -2.8313, 16.494], [16.9344, 0.0, 12.5073], [19.7718, 0.0486, 14.4843], [8.6273, -8.221, 16.4852]]}}}, "across [0-11]": {"the hops in one period of r²SCAN's route, each in some orientation and sense": [4, 3, 4], "limiting hop": {"r²SCAN": 4, "PBEsol": 4, "RPBE": 3}, "migration barrier, eV": {"r²SCAN": 1.69, "PBEsol": 1.68, "RPBE": 1.52, "spread": "0.17 eV, or 10% of their mean size"}, "form 1 isn't on this route, whose barrier from its own lowest form is, in eV": {"r²SCAN": 1.5, "PBEsol": 1.56, "RPBE": 1.33}, "activation energy, with its formation, eV": {"r²SCAN": 2.06, "PBEsol": 2.09, "RPBE": 1.84, "spread": "0.25 eV, or 13% of their mean size"}, "rates": {"r²SCAN unstable mode, i THz": 1.4, "r²SCAN Vineyard prefactor from form 1, in the fixed cell, THz": 24.0, "prefactor in a method with another limiting hop or lowest form, from r²SCAN's vibrations of those, as used, THz": {"RPBE": 31.0}, "log10 of the passages over one such saddle each way, per second, over the number of defects in the lowest form": {"100 °C": {"r²SCAN": -9.5, "PBEsol": -9.3, "RPBE": -7.1, "spread": 2.4}, "300 °C": {"r²SCAN": -1.5, "PBEsol": -1.4, "RPBE": 0.1, "spread": 1.6}, "400 °C": {"r²SCAN": 0.7, "PBEsol": 0.8, "RPBE": 2.1, "spread": 1.4}}}, "log10 of the defect's own diffusion coefficient at 300 °C, in cm²/s": {"r²SCAN": -16.8, "PBEsol": -16.6, "RPBE": -15.2}, "log10 of δD, in cm³/s": {"100 °C": {"r²SCAN": -37.2, "PBEsol": -37.7, "RPBE": -34.1, "spread": 3.6}, "300 °C": {"r²SCAN": -27.5, "PBEsol": -27.8, "RPBE": -25.5, "spread": 2.3}, "400 °C": {"r²SCAN": -24.8, "PBEsol": -25.1, "RPBE": -23.1, "spread": 2.0}}, "limiting saddle, in r²SCAN": {"moving atoms": [{"element": "Al", "off the straight line": 0.43, "neighbours": {"Al": "1 at 2.60, 1 at 2.65", "Ca": "1 at 3.10, 1 at 3.12"}, "Bader charge": -0.56}, {"element": "Ca", "off the straight line": 0.29, "neighbours": {"Al": "1 at 2.98, 1 at 3.12, 1 at 3.80", "Ca": "1 at 3.48"}, "Bader charge": 1.09}], "structure": {"elements, in order": "Al32Ca24Al47Ca24", "positions": [[11.2896, -7.056, 7.4979], [11.2896, -9.8784, 7.4979], [1.4112, 0.0, 9.4936], [4.2336, 0.0, 9.4936], [5.6448, -1.4112, 7.4979], [5.6448, -4.2336, 7.4979], [7.056, -5.6448, 9.4936], [9.8784, -5.6448, 9.4936], [5.6448, 4.2336, 7.4979], [5.6448, 1.4112, 7.4979], [7.056, 0.0, 9.4936], [9.8784, 0.0, 9.4936], [16.9344, -1.4112, 7.4979], [16.9344, -4.2336, 7.4979], [7.056, 5.6448, 9.4936], [9.8784, 5.6448, 9.4936], [11.2896, -1.4112, 7.4979], [11.2896, -4.2336, 7.4979], [12.7008, -5.6448, 9.4936], [15.5232, -5.6448, 9.4936], [11.2896, 4.2336, 7.4979], [11.2896, 1.4112, 7.4979], [12.7008, 0.0, 9.4936], [15.5232, 0.0, 9.4936], [11.2896, 9.8784, 7.4979], [11.2896, 7.056, 7.4979], [12.7008, 5.6448, 9.4936], [15.5232, 5.6448, 9.4936], [16.9344, 4.2336, 7.4979], [16.9344, 1.4112, 7.4979], [18.3456, 0.0, 9.4936], [21.168, 0.0, 9.4936], [2.8224, 0.0, 6.5], [2.8224, 2.8224, 8.4957], [11.2896, -8.4672, 10.4915], [8.4672, -5.6448, 6.5], [8.4672, -2.8224, 8.4957], [5.6448, -2.8224, 10.4915], [8.4672, 0.0, 6.5], [8.4672, 2.8224, 8.4957], [5.6448, 2.8224, 10.4915], [8.4672, 5.6448, 6.5], [8.4672, 8.4672, 8.4957], [16.9344, -2.8224, 10.4915], [14.112, -5.6448, 6.5], [14.112, -2.8224, 8.4957], [11.2896, -2.8224, 10.4915], [14.112, 0.0, 6.5], [14.112, 2.8224, 8.4957], [11.2896, 2.8224, 10.4915], [14.112, 5.6448, 6.5], [2.8224, -2.8224, 8.4957], [11.2896, 8.4672, 10.4915], [19.7568, 0.0, 6.5], [8.4672, -8.4672, 8.4957], [16.9344, 2.8224, 10.4915], [2.8261, 1.4212, 11.4843], [14.1197, -7.0509, 11.5025], [4.2602, 2.8433, 13.5433], [12.7492, -8.4893, 13.4808], [11.4982, -9.8966, 15.38], [8.465, -4.2484, 11.5315], [8.4677, -1.4303, 11.4785], [9.868, -2.8241, 13.538], [7.0682, -2.8375, 13.5479], [5.6494, -1.3468, 15.4387], [5.6257, -4.1101, 15.5715], [8.4684, 1.4234, 11.4849], [8.4684, 4.2349, 11.4971], [9.8713, 2.831, 13.5506], [7.0741, 2.8311, 13.5471], [5.6444, 4.2576, 15.5416], [5.6784, 1.3552, 15.4828], [8.4704, 7.0679, 11.4979], [19.7539, -1.4079, 11.4993], [9.8687, 8.4968, 13.5481], [18.3548, -2.8162, 13.5304], [16.9158, -1.423, 15.4421], [16.9188, -4.2349, 15.4825], [14.1087, -4.2318, 11.4975], [14.1009, -1.4265, 11.4686], [15.505, -2.8387, 13.5181], [12.6912, -2.813, 13.5196], [11.2841, -1.3467, 15.4253], [11.3065, -4.0995, 15.5604], [14.1034, 1.4242, 11.4796], [14.1024, 4.2372, 11.4982], [15.4859, 2.7643, 13.4964], [12.6859, 2.844, 13.5499], [11.3037, 4.2797, 15.536], [11.2721, 1.3634, 15.4913], [14.1126, 7.0602, 11.5005], [2.8312, -1.4216, 11.4806], [4.2337, -2.8081, 13.527], [12.7008, 8.4723, 13.5318], [11.2112, 9.955, 15.552], [11.2906, 7.0788, 15.4836], [19.7632, 1.4227, 11.5443], [8.47, -7.0451, 11.5614], [9.9018, -8.5273, 13.5457], [18.2656, 2.8134, 13.4725], [18.5427, 3.0887, 16.0979], [16.7952, 1.2667, 15.472], [0.0043, -0.0346, 12.4659], [2.8579, -0.0029, 14.3869], [2.9413, 2.735, 16.5106], [5.6585, -5.6439, 12.5386], [8.5171, -5.7673, 14.6456], [8.4688, -2.761, 16.4827], [5.6591, 0.0147, 12.4488], [8.4706, 0.0104, 14.3967], [8.475, 2.8151, 16.499], [5.652, 5.6415, 12.4838], [8.4731, 5.6563, 14.4502], [8.4568, 8.5147, 16.5147], [11.2813, -5.6439, 12.508], [14.1148, -5.6364, 14.4458], [14.1146, -2.7957, 16.4794], [11.2808, 0.0205, 12.449], [14.09, -0.0049, 14.3915], [14.0336, 2.7539, 16.492], [11.2872, 5.6434, 12.4798], [14.0922, 5.6683, 14.4432], [2.7974, -2.7831, 16.4875], [16.9183, -0.039, 12.4446], [19.7189, 0.0768, 14.4679], [9.4422, -9.9011, 17.5323]]}}}}, "in a cell of 64 sites, which isn't used": {"effective formation energy, eV": {"r²SCAN": 0.38, "PBEsol": 0.42, "RPBE": 0.33}, "migration barrier, eV": {"along [0-11]": {"r²SCAN": 0.85, "PBEsol": 0.72, "RPBE": 0.8}, "across [0-11]": {"r²SCAN": 1.73, "PBEsol": 1.69, "RPBE": 1.55}}}, "for reference, copper's vacancy on (111), calculated alike": {"migration barrier, eV": {"r²SCAN": 0.74, "PBEsol": 0.75, "RPBE": 0.63}, "activation energy, with its formation, eV": {"r²SCAN": 1.61, "PBEsol": 1.68, "RPBE": 1.35}}, "doubts": ["In r²SCAN the Ca vacancy on (100) forms for under 0.15 eV, so in equilibrium this face wouldn't stay as it was cut.", "Some of these results are doubtful; see the notes after them."], "notes_on_the_results": {"doubts": ["The search found other magnetic states, lower by up to 0.03 eV in r²SCAN. Their energies are used, but their structures weren't relaxed again. r²SCAN tends to overstate metals' magnetism."]}, "run_times": ["r²SCAN relaxation of the crystal, and its stresses in each functional, in the DFT code (6 atoms): 47 s on 16 vCPUs (AMD EPYC).", "r²SCAN relaxation of the clean face in the DFT code (16 atoms): 15 s on 16 vCPUs (AMD EPYC).", "r²SCAN relaxation, 9 runs (63 to 128 atoms): 8 to 14 s each on one H100.", "r²SCAN single point, with a search for lower electronic states, in the DFT code, 18 runs (63 to 128 atoms): 14 to 62 s each on one H100.", "PBEsol single point, with a search for lower electronic states, in the DFT code (64 atoms): 69 s on 16 vCPUs (AMD EPYC).", "RPBE single point, with a search for lower electronic states, in the DFT code (64 atoms): 302 s on 16 vCPUs (Intel Xeon).", "r²SCAN vibrations in the DFT code (64 atoms): 687 s on 16 vCPUs (Intel Xeon).", "search for forms and paths on a learned potential, 3 runs (63 to 127 atoms): 242 to 384 s each on 16 vCPUs (AMD EPYC).", "r²SCAN single points on proposed structures in the DFT code, 4 runs (63 to 127 atoms): 8 to 22 s each on one H100.", "r²SCAN climbing-image elastic band in the DFT code, 13 runs (63 to 127 atoms): 17 to 46 s each on one H100.", "PBEsol single point, with a search for lower electronic states, in the DFT code, 17 runs (63 to 128 atoms): 12 to 32 s each on one H100.", "RPBE single point, with a search for lower electronic states, in the DFT code, 17 runs (63 to 128 atoms): 12 to 32 s each on one H100.", "r²SCAN vibrations, for some of the atoms, in the DFT code, 20 runs (63 to 127 atoms): 52 to 144 s each on one H100.", "r²SCAN vibrations in the DFT code, 2 runs (63 to 128 atoms): 42 to 52 s each on one H100.", "r²SCAN relaxation, 3 runs (127 atoms): 74 to 306 s each on 16 vCPUs (AMD EPYC, Intel Xeon)."]}